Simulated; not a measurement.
{"series": "the step X–H → H in one of that atom's back bonds (X is the site's own atom), at the dangling bonds in a stack of SiO₂ on strained Si₀.₇₅Ge₀.₂₅(001)", "what_changes": "the site", "about": "These values are gathered from the members' own records, and the series may have further members that aren't given here. A pair of members is compared in the methods that have both. The methods disagree on it if two put it in opposite orders, each by more than any stated margin, and it's otherwise too close to tell if one is within that margin. Signs are counted likewise. A percentage is null where the mean size is within the margin. Agreement between methods doesn't show that they're right.", "quantities": [{"quantity": "the barrier from the start, in eV", "methods_and_checks": ["Plane-wave PAW DFT, with waves that fade out about a cutoff of 510 eV and end at 561, the one k-point (¼, ¼, ¼) and 0.01 eV of Gaussian smearing. A learned potential proposed each route, and r²SCAN and HSE06 each relaxed its ends and its elastic band, unless a member's note says otherwise. The other hybrids are single points on HSE06's path, and the other functionals on r²SCAN's. Each member has its own lowest route, so the partner atoms can differ, as well as what the series changes. A route has a start and an end. Each is this route's own local minimum, with the reactants or the products side by side, and their lowest form can lie well under it. Against 10 measured activation energies of H₂'s reaction with dangling bonds and of the H's loss, with zero-point terms, HSE06 was 0.35 eV off on average (16% of their size). That missed our marks, but beat predicting no change between like cases. The others' mean misses were: HISS 0.36 eV (17%), r²SCAN 0.39 eV (18%). At the Si and Ge of a channel, its barriers counted from H₂ in the gas were on average 0.33 eV too low (21%), and its energies to free an H atom 0.48 eV too high (18%). Some of the measured barriers count from H₂ dissolved in the oxide, which could move that first error by 0.1 eV (6%) either way. Those are all in Si, SiGe, SiC or SiO₂, and no other material's, passivant's or step's energy was checked. On SiO₂ on strained Si₀.₇₅Ge₀.₂₅(001): The disorder of so small a cell leaves a built-in field of about 0.5 V/nm in the film, in HSE06, which shifts its levels with depth. The alloy's order has two planes of pure Si and two of half Ge in turn, which a trend with depth will follow. The three planes beside interface 2 have no Ge."], "members": [{"member": "a dangling bond on Si, backed by three Si, at H110, 0.8 Å into the Si₀.₇₅Ge₀.₂₅ from interface 2, strained Si₀.₇₅Ge₀.₂₅(001) under SiO₂", "HSE06": 1.74, "HISS": 1.88, "r²SCAN": 1.68, "RPBE": 1.63}, {"member": "a dangling bond on Si, backed by two Si and one Ge (a centre of the Pb family), at H106, 0.9 Å into the Si₀.₇₅Ge₀.₂₅ from interface 1, strained Si₀.₇₅Ge₀.₂₅(001) under SiO₂", "HSE06": 1.76, "HISS": 1.95, "r²SCAN": 1.71, "RPBE": 1.61}, {"member": "a dangling bond on Si, backed by two Si and one Ge (a model of the Pb1 centre), at H109, 1.0 Å into the Si₀.₇₅Ge₀.₂₅ from interface 1, strained Si₀.₇₅Ge₀.₂₅(001) under SiO₂", "HSE06": 1.95, "HISS": 2.12, "r²SCAN": 1.92, "RPBE": 1.8}, {"member": "a dangling bond on Si, backed by two Si and one O, at H111, 0.7 Å into the Si₀.₇₅Ge₀.₂₅ from interface 2, strained Si₀.₇₅Ge₀.₂₅(001) under SiO₂", "note": "In r²SCAN the end lies under 0.03 eV below the top, and so is hardly a minimum.", "HSE06": 1.94, "HISS": 2.18, "r²SCAN": 1.85, "RPBE": 1.71}], "agreement": {"margin": 0.05, "all methods": {"on_each_member's_sign": {"agree": 4, "disagree": 0}, "on_each_pair's_order": {"agree": 4, "disagree": 1, "too_close_to_tell": 1}}, "HISS against HSE06": {"on_each_member's_sign": {"agree": 4, "disagree": 0}, "on_each_pair's_order": {"agree": 4, "disagree": 0, "too_close_to_tell": 2}, "mean_difference": 0.185, "mean_absolute_difference_as_percent_of_the_mean_size": 10.0, "mean_absolute_difference_in_changes_between_members_as_percent_of_their_mean_size": 39.5}, "r²SCAN against HSE06": {"on_each_member's_sign": {"agree": 4, "disagree": 0}, "on_each_pair's_order": {"agree": 4, "disagree": 0, "too_close_to_tell": 2}, "mean_difference": -0.0575, "mean_absolute_difference_as_percent_of_the_mean_size": 3.1, "mean_absolute_difference_in_changes_between_members_as_percent_of_their_mean_size": 23.5}, "RPBE against HSE06": {"on_each_member's_sign": {"agree": 4, "disagree": 0}, "on_each_pair's_order": {"agree": 4, "disagree": 0, "too_close_to_tell": 2}, "mean_difference": -0.16, "mean_absolute_difference_as_percent_of_the_mean_size": 8.7, "mean_absolute_difference_in_changes_between_members_as_percent_of_their_mean_size": 44.4}}}, {"quantity": "the reverse barrier, in eV", "methods_and_checks": ["Plane-wave PAW DFT, with waves that fade out about a cutoff of 510 eV and end at 561, the one k-point (¼, ¼, ¼) and 0.01 eV of Gaussian smearing. A learned potential proposed each route, and r²SCAN and HSE06 each relaxed its ends and its elastic band, unless a member's note says otherwise. The other hybrids are single points on HSE06's path, and the other functionals on r²SCAN's. Each member has its own lowest route, so the partner atoms can differ, as well as what the series changes. A route has a start and an end. Each is this route's own local minimum, with the reactants or the products side by side, and their lowest form can lie well under it. Against 10 measured activation energies of H₂'s reaction with dangling bonds and of the H's loss, with zero-point terms, HSE06 was 0.35 eV off on average (16% of their size). That missed our marks, but beat predicting no change between like cases. The others' mean misses were: HISS 0.36 eV (17%), r²SCAN 0.39 eV (18%). At the Si and Ge of a channel, its barriers counted from H₂ in the gas were on average 0.33 eV too low (21%), and its energies to free an H atom 0.48 eV too high (18%). Some of the measured barriers count from H₂ dissolved in the oxide, which could move that first error by 0.1 eV (6%) either way. Those are all in Si, SiGe, SiC or SiO₂, and no other material's, passivant's or step's energy was checked. On SiO₂ on strained Si₀.₇₅Ge₀.₂₅(001): The disorder of so small a cell leaves a built-in field of about 0.5 V/nm in the film, in HSE06, which shifts its levels with depth. The alloy's order has two planes of pure Si and two of half Ge in turn, which a trend with depth will follow. The three planes beside interface 2 have no Ge."], "members": [{"member": "a dangling bond on Si, backed by three Si, at H110, 0.8 Å into the Si₀.₇₅Ge₀.₂₅ from interface 2, strained Si₀.₇₅Ge₀.₂₅(001) under SiO₂", "HSE06": 0.31, "HISS": 0.37, "r²SCAN": 0.27, "RPBE": 0.23}, {"member": "a dangling bond on Si, backed by two Si and one Ge (a centre of the Pb family), at H106, 0.9 Å into the Si₀.₇₅Ge₀.₂₅ from interface 1, strained Si₀.₇₅Ge₀.₂₅(001) under SiO₂", "HSE06": 0.09, "HISS": 0.13, "r²SCAN": 0.07, "RPBE": 0.03}, {"member": "a dangling bond on Si, backed by two Si and one Ge (a model of the Pb1 centre), at H109, 1.0 Å into the Si₀.₇₅Ge₀.₂₅ from interface 1, strained Si₀.₇₅Ge₀.₂₅(001) under SiO₂", "HSE06": 0.06, "HISS": 0.12, "r²SCAN": 0.05, "RPBE": 0.03}, {"member": "a dangling bond on Si, backed by two Si and one O, at H111, 0.7 Å into the Si₀.₇₅Ge₀.₂₅ from interface 2, strained Si₀.₇₅Ge₀.₂₅(001) under SiO₂", "note": "In r²SCAN the end lies under 0.03 eV below the top, and so is hardly a minimum.", "HSE06": 0.03, "HISS": 0.07, "r²SCAN": 0.01, "RPBE": 0.0}], "agreement": {"margin": 0.05, "all methods": {"on_each_member's_sign": {"agree": 1, "disagree": 0, "too_close_to_tell": 3}, "on_each_pair's_order": {"agree": 3, "disagree": 0, "too_close_to_tell": 3}}, "HISS against HSE06": {"on_each_member's_sign": {"agree": 3, "disagree": 0, "too_close_to_tell": 1}, "on_each_pair's_order": {"agree": 4, "disagree": 0, "too_close_to_tell": 2}, "mean_difference": 0.05, "mean_absolute_difference_as_percent_of_the_mean_size": 40.8, "mean_absolute_difference_in_changes_between_members_as_percent_of_their_mean_size": 9.2}, "r²SCAN against HSE06": {"on_each_member's_sign": {"agree": 2, "disagree": 0, "too_close_to_tell": 2}, "on_each_pair's_order": {"agree": 4, "disagree": 0, "too_close_to_tell": 2}, "mean_difference": -0.0225, "mean_absolute_difference_as_percent_of_the_mean_size": 18.4, "mean_absolute_difference_in_changes_between_members_as_percent_of_their_mean_size": 10.3}, "RPBE against HSE06": {"on_each_member's_sign": {"agree": 1, "disagree": 0, "too_close_to_tell": 3}, "on_each_pair's_order": {"agree": 3, "disagree": 0, "too_close_to_tell": 3}, "mean_difference": -0.05, "mean_absolute_difference_as_percent_of_the_mean_size": 40.8, "mean_absolute_difference_in_changes_between_members_as_percent_of_their_mean_size": 20.7}}}, {"quantity": "the reaction energy, in eV", "methods_and_checks": ["Plane-wave PAW DFT, with waves that fade out about a cutoff of 510 eV and end at 561, the one k-point (¼, ¼, ¼) and 0.01 eV of Gaussian smearing. A learned potential proposed each route, and r²SCAN and HSE06 each relaxed its ends and its elastic band, unless a member's note says otherwise. The other hybrids are single points on HSE06's path, and the other functionals on r²SCAN's. Each member has its own lowest route, so the partner atoms can differ, as well as what the series changes. A route has a start and an end. Each is this route's own local minimum, with the reactants or the products side by side, and their lowest form can lie well under it. Against 10 measured activation energies of H₂'s reaction with dangling bonds and of the H's loss, with zero-point terms, HSE06 was 0.35 eV off on average (16% of their size). That missed our marks, but beat predicting no change between like cases. The others' mean misses were: HISS 0.36 eV (17%), r²SCAN 0.39 eV (18%). At the Si and Ge of a channel, its barriers counted from H₂ in the gas were on average 0.33 eV too low (21%), and its energies to free an H atom 0.48 eV too high (18%). Some of the measured barriers count from H₂ dissolved in the oxide, which could move that first error by 0.1 eV (6%) either way. Those are all in Si, SiGe, SiC or SiO₂, and no other material's, passivant's or step's energy was checked. On SiO₂ on strained Si₀.₇₅Ge₀.₂₅(001): The disorder of so small a cell leaves a built-in field of about 0.5 V/nm in the film, in HSE06, which shifts its levels with depth. The alloy's order has two planes of pure Si and two of half Ge in turn, which a trend with depth will follow. The three planes beside interface 2 have no Ge."], "members": [{"member": "a dangling bond on Si, backed by three Si, at H110, 0.8 Å into the Si₀.₇₅Ge₀.₂₅ from interface 2, strained Si₀.₇₅Ge₀.₂₅(001) under SiO₂", "HSE06": 1.43, "HISS": 1.51, "r²SCAN": 1.41, "RPBE": 1.4}, {"member": "a dangling bond on Si, backed by two Si and one Ge (a centre of the Pb family), at H106, 0.9 Å into the Si₀.₇₅Ge₀.₂₅ from interface 1, strained Si₀.₇₅Ge₀.₂₅(001) under SiO₂", "HSE06": 1.67, "HISS": 1.82, "r²SCAN": 1.64, "RPBE": 1.58}, {"member": "a dangling bond on Si, backed by two Si and one Ge (a model of the Pb1 centre), at H109, 1.0 Å into the Si₀.₇₅Ge₀.₂₅ from interface 1, strained Si₀.₇₅Ge₀.₂₅(001) under SiO₂", "HSE06": 1.89, "HISS": 2.0, "r²SCAN": 1.86, "RPBE": 1.77}, {"member": "a dangling bond on Si, backed by two Si and one O, at H111, 0.7 Å into the Si₀.₇₅Ge₀.₂₅ from interface 2, strained Si₀.₇₅Ge₀.₂₅(001) under SiO₂", "note": "In r²SCAN the end lies under 0.03 eV below the top, and so is hardly a minimum.", "HSE06": 1.91, "HISS": 2.11, "r²SCAN": 1.84, "RPBE": 1.71}], "agreement": {"margin": 0.05, "all methods": {"on_each_member's_sign": {"agree": 4, "disagree": 0}, "on_each_pair's_order": {"agree": 5, "disagree": 1}}, "HISS against HSE06": {"on_each_member's_sign": {"agree": 4, "disagree": 0}, "on_each_pair's_order": {"agree": 5, "disagree": 0, "too_close_to_tell": 1}, "mean_difference": 0.135, "mean_absolute_difference_as_percent_of_the_mean_size": 7.8, "mean_absolute_difference_in_changes_between_members_as_percent_of_their_mean_size": 24.1}, "r²SCAN against HSE06": {"on_each_member's_sign": {"agree": 4, "disagree": 0}, "on_each_pair's_order": {"agree": 5, "disagree": 0, "too_close_to_tell": 1}, "mean_difference": -0.0375, "mean_absolute_difference_as_percent_of_the_mean_size": 2.2, "mean_absolute_difference_in_changes_between_members_as_percent_of_their_mean_size": 9.0}, "RPBE against HSE06": {"on_each_member's_sign": {"agree": 4, "disagree": 0}, "on_each_pair's_order": {"agree": 5, "disagree": 0, "too_close_to_tell": 1}, "mean_difference": -0.11, "mean_absolute_difference_as_percent_of_the_mean_size": 6.4, "mean_absolute_difference_in_changes_between_members_as_percent_of_their_mean_size": 32.5}}}, {"quantity": "the top's height over the separated reactants, with the site neutral, any molecule in the gas and any carrier at the band edge of Si₀.₇₅Ge₀.₂₅, in eV", "methods_and_checks": ["Plane-wave PAW DFT, with waves that fade out about a cutoff of 510 eV and end at 561, the one k-point (¼, ¼, ¼) and 0.01 eV of Gaussian smearing. A learned potential proposed each route, and r²SCAN and HSE06 each relaxed its ends and its elastic band, unless a member's note says otherwise. The other hybrids are single points on HSE06's path, and the other functionals on r²SCAN's. Each member has its own lowest route, so the partner atoms can differ, as well as what the series changes. A route has a start and an end. Each is this route's own local minimum, with the reactants or the products side by side, and their lowest form can lie well under it. Against 10 measured activation energies of H₂'s reaction with dangling bonds and of the H's loss, with zero-point terms, HSE06 was 0.35 eV off on average (16% of their size). That missed our marks, but beat predicting no change between like cases. The others' mean misses were: HISS 0.36 eV (17%), r²SCAN 0.39 eV (18%). At the Si and Ge of a channel, its barriers counted from H₂ in the gas were on average 0.33 eV too low (21%), and its energies to free an H atom 0.48 eV too high (18%). Some of the measured barriers count from H₂ dissolved in the oxide, which could move that first error by 0.1 eV (6%) either way. Those are all in Si, SiGe, SiC or SiO₂, and no other material's, passivant's or step's energy was checked. On SiO₂ on strained Si₀.₇₅Ge₀.₂₅(001): The disorder of so small a cell leaves a built-in field of about 0.5 V/nm in the film, in HSE06, which shifts its levels with depth. The alloy's order has two planes of pure Si and two of half Ge in turn, which a trend with depth will follow. The three planes beside interface 2 have no Ge."], "members": [{"member": "a dangling bond on Si, backed by three Si, at H110, 0.8 Å into the Si₀.₇₅Ge₀.₂₅ from interface 2, strained Si₀.₇₅Ge₀.₂₅(001) under SiO₂", "HSE06": 1.74, "HISS": 1.88, "r²SCAN": 1.68, "RPBE": 1.63}, {"member": "a dangling bond on Si, backed by two Si and one Ge (a centre of the Pb family), at H106, 0.9 Å into the Si₀.₇₅Ge₀.₂₅ from interface 1, strained Si₀.₇₅Ge₀.₂₅(001) under SiO₂", "HSE06": 1.76, "HISS": 1.95, "r²SCAN": 1.71, "RPBE": 1.61}, {"member": "a dangling bond on Si, backed by two Si and one Ge (a model of the Pb1 centre), at H109, 1.0 Å into the Si₀.₇₅Ge₀.₂₅ from interface 1, strained Si₀.₇₅Ge₀.₂₅(001) under SiO₂", "HSE06": 1.95, "HISS": 2.12, "r²SCAN": 1.92, "RPBE": 1.8}, {"member": "a dangling bond on Si, backed by two Si and one O, at H111, 0.7 Å into the Si₀.₇₅Ge₀.₂₅ from interface 2, strained Si₀.₇₅Ge₀.₂₅(001) under SiO₂", "note": "In r²SCAN the end lies under 0.03 eV below the top, and so is hardly a minimum.", "HSE06": 1.94, "HISS": 2.18, "r²SCAN": 1.85, "RPBE": 1.71}], "agreement": {"margin": 0.05, "all methods": {"on_each_member's_sign": {"agree": 4, "disagree": 0}, "on_each_pair's_order": {"agree": 4, "disagree": 1, "too_close_to_tell": 1}}, "HISS against HSE06": {"on_each_member's_sign": {"agree": 4, "disagree": 0}, "on_each_pair's_order": {"agree": 4, "disagree": 0, "too_close_to_tell": 2}, "mean_difference": 0.185, "mean_absolute_difference_as_percent_of_the_mean_size": 10.0, "mean_absolute_difference_in_changes_between_members_as_percent_of_their_mean_size": 39.5}, "r²SCAN against HSE06": {"on_each_member's_sign": {"agree": 4, "disagree": 0}, "on_each_pair's_order": {"agree": 4, "disagree": 0, "too_close_to_tell": 2}, "mean_difference": -0.0575, "mean_absolute_difference_as_percent_of_the_mean_size": 3.1, "mean_absolute_difference_in_changes_between_members_as_percent_of_their_mean_size": 23.5}, "RPBE against HSE06": {"on_each_member's_sign": {"agree": 4, "disagree": 0}, "on_each_pair's_order": {"agree": 4, "disagree": 0, "too_close_to_tell": 2}, "mean_difference": -0.16, "mean_absolute_difference_as_percent_of_the_mean_size": 8.7, "mean_absolute_difference_in_changes_between_members_as_percent_of_their_mean_size": 44.4}}}]}